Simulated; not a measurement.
{"formula": "Sr3CaMg2", "space_group": "P4/mmm", "property": "orbital make-up of the electronic states", "method": {"name": "r²SCAN, with Löwdin's projections of the states", "program": "our DFT code", "known_error": "In our tests on 61 crystals, our DFT code and VASP agreed within 0.05 eV on a centre and 1 point on a share nine times in ten, but another choice of orbitals often changes a share by 10 to 60% of itself, and typically moves a centre by 0.1 eV, or by 0.3 for an early metal's d and 0.7 for a metal's p."}, "notes": ["Our DFT code projects the states on free atoms' orbitals, made orthogonal by Löwdin's method, and our own script averages over energy, so counts and shares are approximate.", "Densities of states are of both spins, and are converged to about 5%, except beside narrow peaks and in dips. Those at the Fermi level are averaged over about 0.1 eV, so beside a steep edge they take in its tail.", "The rest of the states lies in shells that aren't named, such as most elements' outer s, or in no orbital, as between the atoms. Most metals' empty p shells aren't projected on, so their neighbours' counts and shares take in part of that weight.", "The empty d shells of Sr and Ca are projected on for the shares, and not for the counts.", "The d shells of Sr and Ca are wide enough to take in part of the neighbours' states, so their weight at the Fermi level can be too high."], "structure": {"cell": {"a": 4.189, "c": 14.115}, "sites": [["Sr", "1a", 0, 0, 0], ["Sr", "2g", 0, 0, 0.297], ["Ca", "1d", 0.5, 0.5, 0.5], ["Mg", "2h", 0.5, 0.5, 0.1498]], "relaxed_in": "r²SCAN", "starting_structure": "a calculated one from the Alexandria database"}, "values": {"states_at_the_fermi_level_per_eV_per_atom": 1.04, "mean_states_per_eV_per_atom_in_ranges_from_the_fermi_level": {"−1.5 to 0 eV": 0.7, "−0.3 to 0 eV": 1.08, "0 to 0.3 eV": 0.83, "0 to 1.5 eV": 0.98}, "shares_at_the_fermi_level_percent": {"Sr 4d": 56, "Ca 3d": 11, "the rest": 33}, "states_at_the_fermi_level_per_eV_per_atom_of_its_element": {"Sr 4d": 1.16, "Ca 3d": 0.7}}, "ground_state": {"method": "r²SCAN", "program": "our DFT code", "energy_above_hull_meV_per_atom": 41, "magnetic_order": "none"}, "notes_on_the_results": {"notes": ["This analysis names no shell of its elements.", "Within 1.5 eV of the Fermi level the density of states, per eV and atom and averaged over about 0.1 eV, is highest (1.54) at +0.75 eV. It stays above half of that from +0.33 to +1.43 eV. Within 1.5 eV of the Fermi level it is lowest (0.40) at the lower end of that range."]}, "run_times": {"this_property": ["Our DFT code, r²SCAN single point with density of states (6 atoms, 243 k-points, 1,280-point k-mesh for the density of states): 33 s on 4 vCPUs (AMD EPYC)."]}}